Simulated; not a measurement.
{"title": "Si₂Cl₆(g) → Si₂Cl₅* + Cl*, at whichever two nearby dimer atoms give the lowest path (bare Si and bare Si) on Si(001)-2×1", "sort": "dissociative adsorption", "process": "epitaxy on Si from the vapour, or its doping, pretreatment or contamination", "equation": "Si₂Cl₆(g) → Si₂Cl₅* + Cl*", "surface": "Si(001)-2×1: rows of dimers, eight to a cell. It is clean. The site is whichever two nearby dimer atoms give the lowest path (Si and Si), which are bare. In the equation, * marks a group on the surface.", "molecules": ["hexachlorodisilane"], "series": [{"series": "dissociative adsorption, as the reaction changes (crystal: Si; face: (001)-2×1; cover of the other sites: none; at whichever two nearby dimer atoms give the lowest path (bare Si and bare Si))", "what_changes": "the reaction", "here": "Si₂Cl₆(g) → Si₂Cl₅* + Cl*"}, {"series": "dissociative adsorption, as the crystal changes (reaction: Si₂Cl₆(g) → Si₂Cl₅* + Cl*; face: (001)-2×1; cover of the other sites: none; site: whichever two nearby dimer atoms give the lowest path)", "what_changes": "the crystal", "here": "Si, at whichever two nearby dimer atoms give the lowest path (bare Si and bare Si)"}], "method": {"slab": "The slab has 7 atomic layers, and was built at the bulk's r²SCAN+rVV10 lattice constants. Its lowest two layers are held, as is the underside's ending of H. The top's reconstruction and cover were chosen, and weren't tested against others. For this record DFT relaxed all but the 64 held atoms of the slab's 144 (Si₁₁₂H₃₂), in a periodic cell of 15.37 by 15.37 Å at 90° (2.36 nm²) that is 27.5 Å high.", "dft": "Plane-wave PAW DFT in our DFT code, with a cutoff of 510 eV (around which the plane waves fade out), the single k-point (0.25, 0.25), Gaussian smearing of 0.02 eV and a dipole correction. Each gas is one molecule in a box, at the same cutoff. Structures were converged on r²SCAN+rVV10's own forces, to 0.03 eV/Å unless a doubt says otherwise, by our optimiser, in which a learned potential only chooses the next point. Each energy is then a single point with a search for lower electronic states, magnetic ones included. The values in HSE06-D3(BJ), rev-vdW-DF2 and RPBE are such single points on r²SCAN+rVV10's structures, and not those methods' own minima or saddles. RPBE has no dispersion term, so can put a state that dispersion binds, as it does a large adsorbed molecule, far too high.", "search": "Paths were searched with the potential PET-MAD (PET-MAD-S 1.6, learned from r²SCAN without spin), with D3(BJ) added. From 10 choices of reacting atoms it relaxed 144 poses with the bonds half made, tried to climb from 18 of them to saddles, and drove the bonds from 10 other starts, and found 6 paths, repeats included. The choices were of these sorts: the two halves go to the two atoms of one dimer; the two halves go to neighbouring atoms of two dimers in one row; the two halves go to facing atoms of two dimer rows; the two halves go to opposite ends of two neighbouring dimers. 5 of the lowest paths were then tried in DFT. The record gives one that runs downhill from the gas if there is one, and otherwise the lowest, preferring those without side reactions. Each saddle has a negative curvature in DFT, and was followed down on both sides. A lower path, or another reaction altogether, may exist. Any barrier between the gas and the path's start wasn't searched for in DFT.", "zero_point_terms": "They are harmonic, from the vibrations of 14 atoms at and around the reacting bonds, with all the others held. Each is for r²SCAN+rVV10's own states, and needn't suit a method whose value is between others.", "warnings": "The optimiser's points go through the program's interface for dynamics, which can warn of a trajectory's energy whenever the search jumps to an unrelated structure. A real change of electronic state at a given structure shows against its single point, and is then listed as a doubt."}, "known_errors": ["This sort of step missed our check against measurements. Against 3 measured activation energies of hydrides' and HCl's sticking on Si(001) and Ge(001), with zero-point terms added and the lowest of our mechanisms for each, r²SCAN+rVV10 was off by 0.33 eV on average (98% of their mean size), and too low in each. On the same structures the error was 0.26 eV (77%) in HSE06-D3(BJ), 0.21 eV (62%) in rev-vdW-DF2, 0.19 eV (57%) in RPBE. An apparent activation energy of sticking is only a rough measure of the saddle's energy from the gas.", "In 94 random steps of this kind, a second search with two to four times the tries found a path more than 0.1 eV lower, or one with no barrier, in 6, where barriers averaged 1.0 eV. Six slower ones hadn't ended, and neither search can find a mechanism that wasn't among its routes.", "On our structures, mostly of non-metals, VASP's single points repeated 133 of r²SCAN+rVV10's barriers to 0.008 eV on average (1% of their mean size), and 159 reaction energies to 0.012 eV (1%). A finer k-mesh moved such values by under 0.01 eV on average (under 1%), and by 0.17 eV at most.", "Energies are electronic ones, extrapolated to no smearing, with no zero-point, thermal or entropy terms and no spin–orbit coupling. They hold for this slab and coverage, and the slab's size wasn't varied for this case."], "doubts": ["Some of these results are doubtful; see the notes after them."], "reacting_bonds": {"site_and_mechanism": "the two halves go to the two atoms of one dimer", "bonds_to_form": ["Si146–Si11", "Cl147–Si12"], "bonds_to_break": ["Si146–Cl147"]}, "outcome": "One saddle was found on the path.", "values": [{"quantity": "barrier"}, {"quantity": "saddle's energy from the gas"}, {"quantity": "reverse barrier"}, {"quantity": "largest rise"}, {"quantity": "adsorption energy", "definition": "The energy of the adsorbed complex less that of the reactants apart. It's negative where the gas binds, before it reacts. Only places near the reacting sites were searched.", "eV": {"r²SCAN+rVV10": -0.58, "HSE06-D3(BJ)": -0.95, "rev-vdW-DF2": -0.62, "RPBE": 0.52}, "agreement": "The slab's 3 methods with dispersion agree on the sign, and span 0.37 eV, or 64% of r²SCAN+rVV10's value. RPBE, without dispersion, has the opposite sign to r²SCAN+rVV10.", "zero_point_term_to_add_eV": {"r²SCAN+rVV10": 0.0}}, {"quantity": "reaction energy", "definition": "The energy of the path's end less that of the reactants apart. It's negative where the step releases energy. The product is the minimum in which this path ends, and may not be the lowest.", "eV": {"r²SCAN+rVV10": -2.61, "HSE06-D3(BJ)": -2.91, "rev-vdW-DF2": -2.46, "RPBE": -1.4}, "agreement": "The slab's 3 methods with dispersion agree on the sign, and span 0.45 eV, or 17% of r²SCAN+rVV10's value. RPBE, without dispersion, has the same sign as r²SCAN+rVV10.", "zero_point_term_to_add_eV": {"r²SCAN+rVV10": 0.04}}, {"quantity": "reaction energy to the lowest product found", "definition": "The same equation's energy, to the lowest product of a separate search over sites and conformers, which a learned potential proposed and DFT relaxed. No path to that product was calculated. This case's series take this value. Its route or site, before it relaxed: the two halves go to the two atoms of one dimer. In it Si11 is bonded to Si146, Si27, Si23 and Si12; Si12 is bonded to Cl147, Si28, Si24 and Si11; Si146 is bonded to Cl148, Cl149, Si11 and Si145; Cl147 is bonded to Si12.", "eV": {"r²SCAN+rVV10": -2.75, "HSE06-D3(BJ)": -3.09, "rev-vdW-DF2": -2.62, "RPBE": -1.43}, "agreement": "The slab's 3 methods with dispersion agree on the sign, and span 0.47 eV, or 17% of r²SCAN+rVV10's value. RPBE, without dispersion, has the same sign as r²SCAN+rVV10."}], "notes": ["HSE06-D3(BJ)'s values are less sure, since the program warned of the surface before the step, the saddle, the path's end and the adsorbed complex (dispersion reference change)."], "states": {"about": "All of these are r²SCAN+rVV10's, unless a key names another method. An atom's number is its place in the cell, and a bonded neighbour is any atom within about 1.3 times the sum of the covalent radii, which at a saddle can be a mere contact. Energies count from the surface before the step, with any arriving gas far away. An imaginary wavenumber is from DFT's curvature along a direction that the optimiser's model gave, so its size is a lower limit. Bader's charges are left out where their basins were doubtful, and on a slab with covalent bonds between like atoms, where their signs can mislead. Löwdin's are on another scale, and are too positive by the electrons that their orbitals miss, as their mean shows. A slab's gap and edges are those of the whole thin slab at its k-points, surface states and underside included, so they aren't the material's own. Those points omit Γ, so they can overstate even the slab's gap, and serve only to compare states. Where a molecule has no bound empty level, its LUMO is a state of its box. The dipole is the whole cell's, and is positive where its positive end is on top.", "in_order": [{"state": "the surface before the step", "is": "a minimum", "bonded_neighbours_Å": {"Si11": "Si12 2.34, Si23 2.39, Si27 2.39", "Si12": "Si24 2.33, Si28 2.33, Si11 2.34"}, "loewdin_charges_e": {"Si11": -0.12, "Si12": 0.24, "mean of all atoms": 0.04}, "gap_eV": {"r²SCAN+rVV10": 0.58, "HSE06-D3(BJ)": 0.96}, "band_edges_from_the_vacuum_eV": {"r²SCAN+rVV10": {"highest_filled": -5.34, "lowest_empty": -4.76}, "HSE06-D3(BJ)": {"highest_filled": -5.51, "lowest_empty": -4.55}}, "dipole_e_Å": -0.33}, {"state": "the arriving gas", "is": "a molecule of Si₂Cl₆", "lengths_Å": {"Si146–Cl147": 2.03}, "bonded_neighbours_Å": {"Si146": "Cl147 2.03, Cl148 2.03, Cl149 2.03, Si145 2.33", "Cl147": "Si146 2.03"}, "loewdin_charges_e": {"Si146": 0.91, "Cl147": -0.2, "mean of all atoms": 0.08}, "homo_lumo_gap_eV": {"r²SCAN+rVV10": 6.07, "HSE06-D3(BJ)": 6.81}}, {"state": "the adsorbed complex", "is": "a minimum off the path, the lowest that was found with the gas whole, which may lie at another site", "energy_eV": -0.58, "lengths_Å": {"Si146–Cl147": 2.05, "Si145–Si9": 3.35, "Si146–Si9": 3.43}, "bonded_neighbours_Å": {"Si9": "Si10 2.36, Si25 2.38, Si21 2.38", "Si145": "Cl152 2.05, Cl151 2.05, Cl150 2.05, Si146 2.35", "Si146": "Cl149 2.04, Cl147 2.05, Cl148 2.06, Si145 2.35", "Cl147": "Si146 2.05"}, "loewdin_charges_e": {"Si9": -0.15, "Si145": 0.87, "Si146": 0.87, "Cl147": -0.2, "mean of all atoms": 0.04}, "gap_eV": {"r²SCAN+rVV10": 0.59, "HSE06-D3(BJ)": 0.97}, "dipole_e_Å": -0.47}, {"state": "the path's start", "is": "a minimum", "energy_eV": -0.43, "lengths_Å": {"Si146–Si11": 4.24, "Cl147–Si12": 2.82, "Si146–Cl147": 2.07}}, {"state": "the saddle", "is": "a saddle", "energy_eV": -0.24, "lengths_Å": {"Si146–Si11": 3.24, "Cl147–Si12": 2.44, "Si146–Cl147": 2.15}, "angles_deg": {"Cl147–Si146–Si11": 78, "Si146–Cl147–Si12": 107}, "imaginary_wavenumber_per_cm": 94, "bonded_neighbours_Å": {"Si11": "Si12 2.37, Si27 2.38, Si23 2.38", "Si12": "Si24 2.34, Si28 2.34, Si11 2.37, Cl147 2.44", "Si146": "Cl149 2.04, Cl148 2.04, Cl147 2.15, Si145 2.34", "Cl147": "Si146 2.15, Si12 2.44"}, "loewdin_charges_e": {"Si11": -0.18, "Si12": 0.26, "Si146": 0.83, "Cl147": -0.07, "mean of all atoms": 0.04}, "gap_eV": {"r²SCAN+rVV10": 0.62, "HSE06-D3(BJ)": 1.0}, "dipole_e_Å": -0.14}, {"state": "the path's end", "is": "a minimum", "energy_eV": -2.61, "lengths_Å": {"Si146–Si11": 2.35, "Cl147–Si12": 2.07, "Si146–Cl147": 4.51}, "bonded_neighbours_Å": {"Si11": "Si146 2.35, Si27 2.36, Si23 2.36, Si12 2.43", "Si12": "Cl147 2.07, Si24 2.36, Si28 2.36, Si11 2.43", "Si146": "Cl149 2.07, Cl148 2.07, Si145 2.33, Si11 2.35", "Cl147": "Si12 2.07"}, "loewdin_charges_e": {"Si11": -0.01, "Si12": 0.38, "Si146": 0.61, "Cl147": -0.22, "mean of all atoms": 0.04}, "gap_eV": {"r²SCAN+rVV10": 0.64, "HSE06-D3(BJ)": 1.02}, "dipole_e_Å": -0.47}]}, "structures": {"about": "Positions in Å of the reacting groups and the atoms that hold them, with the vacuum along +z. The slab is periodic in its plane, so two bonded atoms may be printed a cell apart. The minima and saddles are r²SCAN+rVV10's.", "the path's start": "Si11 8.30 7.69 15.29; Si12 10.57 7.69 14.60; Si23 7.80 5.88 13.81; Si24 11.41 5.66 13.78; Si27 7.80 9.49 13.81; Si28 11.41 9.71 13.78; Si145 12.36 7.73 20.46; Si146 10.90 7.70 18.64; Cl147 12.11 7.69 16.96; Cl148 9.77 6.03 18.65; Cl149 9.76 9.38 18.61; Cl150 11.28 7.75 22.18; Cl151 13.52 6.06 20.38; Cl152 13.52 9.39 20.34", "the saddle": "Si11 8.34 7.69 15.20; Si12 10.66 7.69 14.66; Si23 7.79 5.85 13.79; Si24 11.42 5.66 13.78; Si27 7.79 9.52 13.79; Si28 11.42 9.72 13.78; Si145 10.66 7.68 20.27; Si146 9.57 7.68 18.20; Cl147 11.36 7.69 17.00; Cl148 8.57 5.91 18.19; Cl149 8.57 9.45 18.20; Cl150 9.26 7.68 21.75; Cl151 11.83 6.02 20.43; Cl152 11.82 9.35 20.43", "the path's end": "Si11 8.47 7.69 14.97; Si12 10.89 7.69 14.94; Si23 7.80 5.79 13.73; Si24 11.41 5.70 13.78; Si27 7.80 9.58 13.73; Si28 11.41 9.68 13.78; Si145 8.25 7.67 19.03; Si146 7.20 7.69 16.95; Cl147 11.71 7.69 16.85; Cl148 5.96 6.04 16.92; Cl149 5.99 9.37 16.94; Cl150 6.84 7.66 20.50; Cl151 9.39 5.99 19.18; Cl152 9.40 9.34 19.22"}, "notes_on_the_results": {"doubts": ["The program warned of the lowest product in HSE06-D3(BJ) (dispersion reference change).", "Another proposed path, which might be lower, came to nothing in DFT. It reacted in another way first."]}, "run_times": ["relaxations with the learned potential PET-MAD and D3(BJ) (144 atoms): 34 s on 8 vCPUs (AMD EPYC).", "r²SCAN+rVV10 relaxation in our DFT code, with the learned potential PET-MAD choosing the steps, 11 runs (144 to 152 atoms): 44 to 505 s each on 16 vCPUs (AMD EPYC, AMD EPYC 9755, Intel Xeon).", "r²SCAN+rVV10 single point in our DFT code, with a search for lower electronic states, 14 runs (144 to 152 atoms): 110 to 557 s each on 16 vCPUs (AMD EPYC, Intel Xeon, Intel Xeon 6975P-C).", "search for the step's paths with the learned potential PET-MAD and D3(BJ) (152 atoms): 3,841 s on 16 vCPUs (AMD EPYC).", "r²SCAN+rVV10 relaxation of a molecule in our DFT code, with the learned potential PET-MAD choosing the steps (8 atoms): 15 s on 8 vCPUs (AMD EPYC).", "r²SCAN+rVV10 single point of a molecule in our DFT code, with a search for lower electronic states (8 atoms): 18 s on 8 vCPUs (AMD EPYC).", "r²SCAN+rVV10 search for saddles and their ends in our DFT code, with the learned potential PET-MAD choosing the steps (152 atoms): 15,092 s on 16 vCPUs (Intel Xeon 6975P-C).", "rev-vdW-DF2 single point of a molecule in our DFT code, with a search for lower electronic states (8 atoms): 18 s on 8 vCPUs (AMD EPYC).", "RPBE single point of a molecule in our DFT code, with a search for lower electronic states (8 atoms): 8 s on 8 vCPUs (AMD EPYC).", "HSE06-D3(BJ) single point of a molecule in our DFT code, with a search for lower electronic states (8 atoms): 22 s on 8 vCPUs (AMD EPYC).", "rev-vdW-DF2 single point in our DFT code, with a search for lower electronic states, 2 runs (144 to 152 atoms): 59 to 89 s each on 16 vCPUs (AMD EPYC, Intel Xeon).", "RPBE single point in our DFT code, with a search for lower electronic states, 2 runs (144 to 152 atoms): 51 to 72 s each on 16 vCPUs (AMD EPYC).", "HSE06-D3(BJ) single point in our DFT code, with a search for lower electronic states (144 atoms): 22 s on one H200.", "rev-vdW-DF2 single points on 3 structures in our DFT code, with a search for lower electronic states (152 atoms): 358 s on 16 vCPUs (Intel Xeon).", "RPBE single points on 3 structures in our DFT code, with a search for lower electronic states (152 atoms): 199 s on 16 vCPUs (AMD EPYC).", "HSE06-D3(BJ) single points on 3 structures in our DFT code, with a search for lower electronic states (152 atoms): 1,812 s on 16 vCPUs (AMD EPYC).", "r²SCAN+rVV10 force constants by finite differences in our DFT code, 4 runs (144 to 152 atoms): 368 to 1,640 s each on 16 vCPUs (AMD EPYC, Intel Xeon).", "r²SCAN+rVV10 force constants by finite differences in our DFT code (8 atoms): 120 s on 8 vCPUs (AMD EPYC).", "search for the lowest product with the learned potential PET-MAD and D3(BJ) (152 atoms): 788 s on 16 vCPUs (AMD EPYC).", "HSE06-D3(BJ) single point in our DFT code, with a search for lower electronic states (152 atoms): 458 s on 16 vCPUs (AMD EPYC)."]}